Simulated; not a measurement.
{"material": "amorphous SiO₂/largely crystalline HfO₂ with an oxide layer of 75% B and 25% Hg", "family": "dipole layers between amorphous silica and largely crystalline hafnia", "design": {"dopant": "Hg", "codopant": "B", "share": 75}, "added_cations_1e14_per_cm2": {"B": 5.44, "Hg": 1.81}, "method": "Learned potentials made this structure. NEP89 quenched the two films, and PET-MAD relaxed them, and then, with every mass set to 25 u, melted the middle of the stack at 5000 K, held it at 3200 K for 4.5 ps, cooled it to 1400 K in 9 ps and then to 100 K, and relaxed it. r²SCAN at 500 eV (PAW, Γ point, dipole correction) then relaxed it for up to 12 steps, towards 0.12 eV/Å. Atoms tagged 0 stayed where the potentials put them, and those tagged 2 moved as one body. The undoped stacks' and crystalline oxides' values were calculated beforehand in the DFT code, with the same PAW files. A threshold shift is the vacuum step of a blank, which is the same stack with a layer of HfO₂, less this stack's.", "check_against_measurements": "This method missed its check: for six elements, differences between mean shifts were 0.32 V off, where 0.25 was allowed and predicting no change gives 0.44. That supports a large change's direction, and not its size. The other quantities are unchecked. No measured shift was compared for B. No measured shift was compared for Hg.", "limits": "There is no silicon channel, gate metal or fixed charge, and the layer was put at the interface by hand. The potentials have no explicit long-range electrostatics. PET-MAD's energies favour large dipoles more than r²SCAN's do, so it probably exaggerates differences between layers. The slab's free faces can set its gap. The melt's height is fixed by an assumed volume for each oxide, which the added thickness mostly repeats.", "note": "This is one small glass. Its step scatters from glass to glass by 0.6 to 1.2 V, depending on the layer, so only the mean of many is a prediction. A state's shares are as the DFT code divides it among the atoms, and another division would give other shares.", "zero_of_the_shifts": "The blank only adds HfO₂ to HfO₂, which should shift nothing, yet its vacuum step lies 0.26 ± 0.05 V from that of the stack with no layer, for an unknown cause. So the zero of these shifts is unsure by about that much, and those from the blank were mostly more negative than the measured ones.", "threshold_shift_of_all_cells_V": {"mean": -0.563, "standard_error": 0.1, "cells": 96, "mean_from_the_stack_with_no_layer": -0.303}, "r2SCAN": {"vacuum_step_hafnia_less_silica_eV": -1.798, "slab_gap_eV": 2.036, "highest_filled_state_shares": {"O": 0.94, "Si": 0.0, "Hf": 0.04, "B": 0.02, "Hg": 0.0}, "lowest_empty_state_shares": {"O": 0.42, "Si": 0.0, "Hf": 0.07, "B": 0.01, "Hg": 0.49}, "threshold_shift_V": 0.508, "largest_force_left_eV_per_angstrom": 1.779, "dopants": {"B": {"effective_coordination_number": 2.96, "oxygen_bond_angstrom": 1.366, "share_of_its_oxygens_on_Si": 0.17, "share_of_its_oxygens_on_Hf": 0.83}, "Hg": {"effective_coordination_number": 2.3, "oxygen_bond_angstrom": 2.099, "share_of_its_oxygens_on_Si": 0.2, "share_of_its_oxygens_on_Hf": 0.8}}, "Si_O_Si_bridges": 45, "oxygens_on_one_Si": 6, "O_O_bonds": 0}, "structure_from_the_learned_potentials": {"cell_angstrom": [10.5, 10.5, 29.0], "elements": "O Si O Si O O O Si Si Si Si O O O O O O O Si O O O O O O O O Si Si O O O Si Si Si Si O O O O O Si O Si Si O O Si O O O Si Si Si O O Si O O O O O O O O O O Si Si O O Si O O O Hf Hf O O O O Hf Hf O O Hf O O O Hf Hf O Hf O O O O O O Hf Hf Hf O Hf Hf O O O O O O O O O Hf Hf Hf O O O O Hf Hf O O O Hf O O Hf O Hf Hf O Hf O O O O Hf O O O O B B B B O O O O O O Hg O O O O O B B Hg", "tags": "0001110010001000011100110010001011000011000011100001111111001111101111101221112211222212211111211122221112111111111222212222221111212121221222221111111111111111111", "positions_angstrom": [[5.39, 8.342, 5.94], [2.246, 3.444, 6.024], [2.34, 6.485, 8.008], [2.198, 8.786, 11.821], [9.056, 5.447, 10.688], [6.166, 9.691, 12.892], [1.194, 2.421, 5.306], [0.856, 8.887, 6.522], [7.683, 4.87, 10.143], [4.861, 2.137, 6.638], [2.404, 6.354, 6.379], [0.125, 1.775, 7.631], [9.704, 9.443, 10.363], [1.341, 10.381, 6.085], [5.27, 7.155, 8.255], [6.27, 3.005, 6.65], [5.158, 4.375, 8.499], [3.494, 3.89, 10.346], [1.864, 1.201, 11.241], [5.323, 8.231, 10.594], [3.773, 2.955, 5.731], [7.704, 4.504, 8.534], [0.652, 8.91, 12.372], [4.277, 6.048, 11.645], [3.962, 6.274, 6.01], [1.108, 8.76, 8.12], [2.257, 7.866, 10.44], [6.443, 4.4, 7.503], [5.823, 9.786, 6.554], [7.312, 9.922, 5.965], [7.341, 10.484, 10.532], [1.628, 7.661, 5.784], [5.64, 6.849, 11.426], [6.203, 2.796, 11.667], [0.986, 2.712, 8.611], [5.941, 8.342, 9.111], [6.418, 5.698, 6.511], [5.719, 9.681, 8.182], [3.042, 8.382, 13.142], [0.582, 5.943, 17.623], [4.353, 1.982, 8.189], [0.433, 1.247, 6.128], [5.031, 0.62, 6.08], [8.786, 10.09, 6.517], [10.103, 10.01, 11.841], [2.61, 10.253, 11.225], [5.26, 8.13, 14.937], [1.553, 7.498, 9.021], [9.752, 8.802, 6.254], [9.444, 0.815, 5.666], [1.853, 4.984, 5.689], [3.833, 4.494, 11.842], [0.051, 5.256, 10.174], [6.399, 8.389, 13.846], [2.663, 2.152, 12.263], [2.681, 4.653, 12.967], [7.257, 0.125, 12.167], [5.462, 2.26, 10.34], [0.121, 3.906, 9.258], [8.699, 10.322, 8.133], [7.57, 8.243, 9.216], [6.545, 5.948, 10.447], [5.129, 3.709, 12.481], [0.253, 6.608, 9.334], [1.739, 1.834, 9.746], [2.088, 3.343, 7.623], [1.076, 5.15, 11.386], [8.341, 9.638, 9.542], [4.525, 3.123, 9.339], [7.469, 3.598, 11.104], [6.779, 1.612, 12.57], [5.295, 6.881, 6.654], [6.088, 5.882, 18.039], [7.77, 0.522, 23.69], [7.442, 9.272, 21.876], [4.792, 5.918, 19.592], [7.316, 0.325, 18.347], [9.305, 3.766, 19.228], [10.21, 0.526, 23.639], [4.913, 9.278, 21.68], [6.121, 7.575, 20.072], [9.82, 1.181, 16.424], [1.079, 4.021, 22.165], [2.519, 4.02, 23.692], [4.96, 7.526, 23.638], [8.915, 5.772, 23.265], [9.016, 2.637, 15.459], [7.77, 4.021, 23.694], [2.192, 2.272, 21.877], [0.254, 2.277, 19.233], [7.31, 7.539, 18.308], [0.359, 9.589, 17.454], [7.425, 4.17, 18.502], [3.61, 0.272, 19.892], [2.52, 0.521, 23.691], [8.119, 10.297, 16.389], [3.422, 10.411, 15.49], [0.437, 10.5, 15.282], [7.442, 2.273, 21.878], [3.664, 5.771, 23.266], [3.665, 9.27, 23.265], [6.329, 4.023, 22.166], [8.442, 7.932, 16.702], [10.355, 5.722, 19.371], [10.376, 9.334, 19.413], [2.192, 9.272, 21.877], [0.786, 0.491, 20.061], [6.156, 0.424, 20.02], [1.153, 8.279, 15.603], [6.608, 2.266, 18.27], [3.608, 9.172, 17.359], [5.977, 4.124, 20.042], [7.906, 4.363, 16.615], [3.326, 4.791, 18.849], [4.628, 1.812, 19.345], [1.078, 0.522, 22.166], [8.916, 2.272, 23.267], [10.21, 4.027, 23.636], [10.164, 2.279, 21.681], [8.453, 6.118, 19.122], [7.77, 7.522, 23.691], [1.079, 7.522, 22.163], [8.915, 9.272, 23.266], [2.519, 7.52, 23.689], [10.163, 9.281, 21.68], [10.163, 5.78, 21.68], [4.579, 9.125, 19.434], [0.587, 7.559, 19.988], [9.197, 1.104, 18.479], [0.791, 6.239, 15.65], [2.192, 5.77, 21.877], [3.313, 8.208, 15.156], [6.329, 7.522, 22.165], [6.118, 9.184, 17.99], [6.328, 0.521, 22.165], [0.69, 2.268, 17.352], [7.442, 5.771, 21.879], [10.21, 7.527, 23.636], [3.572, 7.479, 19.608], [3.664, 2.271, 23.267], [4.914, 2.277, 21.683], [4.96, 4.026, 23.638], [4.96, 0.523, 23.637], [4.913, 5.78, 21.682], [2.482, 3.879, 19.289], [1.486, 5.317, 12.695], [8.111, 8.971, 15.9], [8.947, 3.977, 15.811], [8.754, 10.264, 12.689], [0.874, 6.028, 13.616], [1.232, 4.159, 19.941], [2.823, 6.323, 15.644], [9.897, 4.835, 15.417], [2.669, 2.556, 19.178], [3.076, 1.446, 14.14], [6.446, 7.145, 12.793], [4.43, 0.97, 17.461], [7.786, 8.679, 14.61], [8.434, 9.168, 19.199], [0.33, 0.95, 11.733], [0.666, 9.45, 16.122], [3.831, 10.419, 16.839], [3.345, 3.866, 15.581]]}, "structure_after_r2SCAN": {"cell_angstrom": [10.5, 10.5, 29.0], "elements": "O Si O Si O O O Si Si Si Si O O O O O O O Si O O O O O O O O Si Si O O O Si Si Si Si O O O O O Si O Si Si O O Si O O O Si Si Si O O Si O O O O O O O O O O Si Si O O Si O O O Hf Hf O O O O Hf Hf O O Hf O O O Hf Hf O Hf O O O O O O Hf Hf Hf O Hf Hf O O O O O O O O O Hf Hf Hf O O O O Hf Hf O O O Hf O O Hf O Hf Hf O Hf O O O O Hf O O O O B B B B O O O O O O Hg O O O O O B B Hg", "tags": "0001110010001000011100110010001011000011000011100001111111001111101111101221112211222212211111211122221112111111111222212222221111212121221222221111111111111111111", "positions_angstrom": [[5.39, 8.342, 5.94], [2.246, 3.444, 6.024], [2.34, 6.485, 8.008], [2.248, 8.726, 11.783], [9.026, 5.448, 10.674], [6.322, 9.624, 13.022], [1.194, 2.421, 5.306], [0.856, 8.887, 6.522], [7.665, 4.842, 10.134], [4.861, 2.137, 6.638], [2.404, 6.354, 6.379], [0.125, 1.775, 7.631], [9.723, 9.46, 10.372], [1.341, 10.381, 6.085], [5.27, 7.155, 8.255], [6.27, 3.005, 6.65], [5.158, 4.375, 8.499], [3.487, 3.88, 10.343], [1.94, 1.145, 11.166], [5.298, 8.203, 10.589], [3.773, 2.955, 5.731], [7.704, 4.504, 8.534], [0.714, 8.907, 12.361], [4.247, 6.015, 11.703], [3.962, 6.274, 6.01], [1.108, 8.76, 8.12], [2.276, 7.784, 10.438], [6.443, 4.4, 7.503], [5.823, 9.786, 6.554], [7.312, 9.922, 5.965], [7.368, 10.462, 10.576], [1.628, 7.661, 5.784], [5.601, 6.785, 11.351], [6.195, 2.78, 11.666], [0.986, 2.712, 8.611], [5.941, 8.342, 9.111], [6.418, 5.698, 6.511], [5.719, 9.681, 8.182], [3.166, 8.32, 13.055], [0.509, 5.622, 17.13], [4.353, 1.982, 8.189], [0.433, 1.247, 6.128], [5.031, 0.62, 6.08], [8.786, 10.09, 6.517], [10.165, 10.019, 11.833], [2.647, 10.174, 11.119], [5.477, 7.827, 14.876], [1.553, 7.498, 9.021], [9.752, 8.802, 6.254], [9.444, 0.815, 5.666], [1.853, 4.984, 5.689], [3.811, 4.447, 11.85], [0.015, 5.273, 10.134], [6.567, 8.196, 13.767], [2.882, 1.992, 12.191], [2.592, 4.56, 12.926], [7.317, 0.105, 12.2], [5.46, 2.257, 10.335], [0.121, 3.906, 9.258], [8.699, 10.322, 8.133], [7.568, 8.246, 9.252], [6.466, 5.868, 10.369], [5.124, 3.683, 12.493], [0.224, 6.633, 9.314], [1.773, 1.828, 9.718], [2.088, 3.343, 7.623], [1.035, 5.133, 11.348], [8.355, 9.639, 9.545], [4.524, 3.123, 9.326], [7.474, 3.578, 11.121], [6.736, 1.565, 12.57], [5.295, 6.881, 6.654], [6.394, 5.753, 17.642], [8.117, 0.326, 23.276], [7.789, 9.076, 21.463], [5.08, 5.797, 19.202], [7.633, 0.156, 17.876], [9.544, 3.59, 18.949], [10.558, 0.331, 23.226], [5.26, 9.082, 21.267], [6.498, 7.406, 19.637], [10.181, 1.135, 15.998], [1.426, 3.826, 21.752], [2.866, 3.824, 23.278], [5.307, 7.33, 23.225], [9.263, 5.576, 22.852], [9.412, 2.562, 14.984], [8.117, 3.826, 23.28], [2.54, 2.076, 21.464], [0.469, 2.122, 18.905], [7.632, 7.364, 17.93], [0.778, 9.754, 17.133], [7.678, 4.0, 18.149], [3.976, 0.141, 19.578], [2.867, 0.325, 23.278], [8.618, 10.076, 15.964], [3.766, 10.112, 15.226], [0.9, 10.542, 14.922], [7.789, 2.077, 21.465], [4.011, 5.575, 22.853], [4.012, 9.074, 22.852], [6.676, 3.827, 21.753], [9.213, 7.715, 16.326], [10.617, 5.518, 19.054], [10.734, 9.154, 19.019], [2.539, 9.076, 21.464], [1.076, 0.354, 19.65], [6.542, 0.179, 19.598], [1.433, 8.29, 15.388], [6.934, 2.084, 17.913], [3.897, 8.946, 17.131], [6.163, 3.905, 19.586], [8.104, 4.055, 16.262], [3.454, 4.815, 18.466], [5.041, 1.679, 19.045], [1.426, 0.326, 21.752], [9.263, 2.076, 22.854], [10.558, 3.831, 23.222], [10.512, 2.083, 21.268], [8.741, 5.931, 18.752], [8.118, 7.326, 23.277], [1.427, 7.326, 21.75], [9.262, 9.076, 22.852], [2.867, 7.324, 23.276], [10.511, 9.085, 21.266], [10.51, 5.585, 21.267], [4.93, 9.018, 19.058], [0.913, 7.352, 19.505], [9.508, 1.094, 17.978], [0.476, 6.42, 15.351], [2.539, 5.574, 21.463], [3.518, 7.86, 15.034], [6.676, 7.326, 21.752], [6.504, 9.003, 17.509], [6.676, 0.325, 21.751], [1.084, 2.366, 16.943], [7.79, 5.575, 21.466], [10.558, 7.331, 23.223], [3.919, 7.368, 19.349], [4.012, 2.075, 22.854], [5.262, 2.082, 21.269], [5.307, 3.83, 23.225], [5.308, 0.327, 23.224], [5.26, 5.584, 21.268], [2.8, 3.768, 18.958], [1.486, 5.346, 12.616], [8.632, 8.733, 15.559], [9.098, 3.863, 15.343], [8.839, 10.318, 12.725], [0.972, 6.261, 13.457], [1.511, 3.94, 19.544], [2.725, 6.094, 15.596], [9.827, 4.891, 14.865], [3.164, 2.503, 18.794], [3.442, 0.937, 13.76], [6.528, 7.05, 12.637], [4.845, 0.685, 17.153], [8.042, 8.291, 14.443], [8.806, 9.048, 18.74], [0.429, 0.942, 11.736], [1.08, 9.506, 15.816], [4.199, 10.162, 16.553], [2.102, 4.002, 16.109]]}, "run_times": ["melt and quench of 2 cells with the learned potential PET-MAD, 64 runs (163 atoms): 2,008 to 6,392 s each on 4 vCPUs (AMD EPYC, Intel Xeon).", "r²SCAN relaxation, 120 runs (163 atoms): 135 to 1,587 s each on 16 vCPUs (AMD EPYC, Intel Xeon).", "HSE06 single point, 3 runs (163 atoms): 745 to 1,022 s each on 16 vCPUs (Intel Xeon)."]}